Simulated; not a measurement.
{"formula": "TlNbB2O6", "space_group": "Pna2_1", "property": "lattice thermal conductivity", "of": {"temperature_K": 600}, "method": {"name": "the phonons' Boltzmann equation with three-phonon, four-phonon and isotope scattering, and wave-like tunnelling between branches, on forces from r²SCAN", "program": "The DFT code, phono3py 4.13 and FourPhonon 1.3, with our own scripts for the force constants", "known_error": "In our tests near 300 K, some in PBEsol, crystals that were too anharmonic for this method or had imaginary modes came out at 0.3 to 4 times the measured value."}, "notes": ["An element's sites are numbered in the order in which the structure lists them.", "Wavevectors q are in the reciprocal axes of the conventional cell.", "The vibrations are calculated without spin–orbit coupling, which can shift them with such heavy atoms.", "The remaining notes are on the crystal's structure and ground state.", "In a wide-gap oxide of Ti, V, Nb, Ta, Mo or W, the gap in r²SCAN is typically 0 to 15% below the measured edge of absorption, by our tests.", "With spin–orbit coupling a gap in r²SCAN is usually too narrow, so it needn't be nearer the real one than the gap without."], "caution": "Some of these results are doubtful; see the notes after them.", "structure": {"cell": {"a": 7.796, "b": 7.427, "c": 9.462}, "sites": [["Tl", "4a", -0.0071, 0.236, 0], ["Nb", "4a", 0.1622, 0.2613, 0.3869], ["B", "4a", 0.2128, 0.9212, 0.1742], ["B", "4a", 0.2361, 0.0925, 0.6769], ["O", "4a", 0.0633, 0.692, 0.8874], ["O", "4a", 0.1479, 0.0607, 0.2508], ["O", "4a", 0.1551, 0.0896, 0.5504], ["O", "4a", 0.2149, 0.7534, 0.2411], ["O", "4a", 0.2278, 0.4374, 0.2447], ["O", "4a", 0.2321, 0.4423, 0.5394]], "relaxed_in": "r²SCAN", "starting_structure": "a measured one from the Crystallography Open Database"}, "values": {"conductivity_W_per_m_K": null}, "ground_state": {"method": "r²SCAN", "program": "dft", "energy_above_hull_meV_per_atom": 0, "magnetic_order": "none"}, "notes_on_the_results": {"notes": ["The conductivity isn't settled, since the calculation gives its phonons a mean width of 17.0% of their frequencies, counting none as over 100%, which is too wide for the method, whose limit is 8%. That width may be the method's error, since the crystal has stiff bonds, with phonons up to 1490 cm⁻¹, and where such bonds swing, as in a molecular ion, this method can overstate four-phonon scattering. Without four-phonon scattering, whose calculated rates are unsure once they are so high, the mean width would be 7.2%. The fitted force constants give no imaginary phonon.", "The solution itself came to 1.02 W/(m K), as a mean over directions. That and the figures below may be far off, and count as no values. In our tests, crystals that were too anharmonic mostly came out at 0.4 to 0.9 times their measured conductivities, but CuI at 4 times. The force constants were fitted to the forces in 70 randomly displaced supercells, with Born charges found by perturbation theory with r²SCAN.", "By direction, the solution came to 1.04 W/(m K) along a, 1.16 along b and 0.86 along c.", "The heat capacity is 2.56 MJ/(m³ K). In displacements as large as classical thermal motion's, the cubic forces are 19% of the harmonic ones. The strongest bonds set that figure, which says little of a loosely held atom. Over all the modes, most of which carry little heat, the phonons' widths are on average 17.0% of their frequencies, and would be 7.2% without four-phonon scattering. Four-phonon collisions make 39% of the scattering of those that carry the heat.", "Half of the heat is carried by phonons below 687 cm⁻¹, and nine tenths below 852, in a spectrum that reaches 1490 and whose widest gap runs from 1076 to 1199. Half is carried by free paths of over 0.80 nm, in modes that hold 2.9% of the heat capacity. Half is carried by phonons that are faster than 2.9 km/s, and half by those that live longer than 0.21 ps. These medians follow whichever modes still carry the heat, so more scattering can raise them.", "By frequency, 77% of the heat is carried below 800 cm⁻¹, and from there, in steps of 100 cm⁻¹, the shares are 17 and 1%, with 5% above 1000. By branch, counted from the lowest at each wavevector, the first 6 carry 3, 3, 1, 1, 0 and 0%, and the other 114 together 92%.", "These are the 8 modes with the largest shares of the heat on this mesh of 125 wavevectors, each with its number of equivalent wavevectors, its frequency, speed and lifetime, and their joint share: branch 94 at q = (1/5, 1/5, 1/5), ×8, 764 cm⁻¹, 10 km/s, 0.18 ps, 2.6%; branch 93 at q = (2/5, 1/5, 2/5), ×8, 803 cm⁻¹, 7.6 km/s, 0.27 ps, 2.2%; branch 93 at q = (2/5, 1/5, 1/5), ×8, 795 cm⁻¹, 7.3 km/s, 0.27 ps, 2.1%; branch 94 at q = (2/5, 1/5, 2/5), ×8, 816 cm⁻¹, 7.8 km/s, 0.23 ps, 1.9%; branch 94 at q = (1/5, 0, 1/5), ×4, 794 cm⁻¹, 12 km/s, 0.16 ps, 1.7%; branch 94 at q = (1/5, 1/5, 0), ×4, 775 cm⁻¹, 12 km/s, 0.18 ps, 1.6%; branch 93 at q = (2/5, 2/5, 2/5), ×8, 798 cm⁻¹, 7.4 km/s, 0.21 ps, 1.6%; branch 94 at q = (1/5, 2/5, 1/5), ×8, 741 cm⁻¹, 7.2 km/s, 0.20 ps, 1.5%. The modes nearest Γ also stand for the longer waves that the mesh misses, so their shares, and those of the lowest frequencies, depend on the mesh. The four-phonon rates are sampled at random, so the lifetime and share of a mode that is scattered mostly that way can be far off.", "It would be 26% higher without four-phonon scattering, 1% higher with one isotope of each element, and 1% lower by relaxation times, which treat every collision as resisting the flow. Tunnelling between modes gives 71% of it, or 0.72 W/(m K), which is left out of the shares of the heat above. In grains of 100 nm, whose walls scatter every phonon, it is 1.01 W/(m K), or 99% as much. That includes 0.72 W/(m K) of tunnelling, which was calculated again with the walls' scattering added to the modes' widths. Of the heat in those grains, tunnelling aside, half is carried below 684 cm⁻¹ and nine tenths below 852, and the lowest three branches carry 7%. With tunnelling, the conductivity within such a grain is 1.03 W/(m K) along a, 1.16 along b and 0.85 along c. Tunnelling isn't calculated again for the mean values without four-phonon scattering and with one isotope of each element, but is held at 0.72 W/(m K).", "By the fitted force constants, the lowest optical mode at Γ is 20 cm⁻¹, with 48% of its kinetic energy on O (16% on O2 and 15% on O5) and 39% on Tl; and the lowest mode of the waves that double the cell, at q = (0, 0, 1/2), is 19 cm⁻¹, moving the atoms mostly along a, with 98% of its kinetic energy on Tl. Under 40 cm⁻¹ the fit can be off by tens of cm⁻¹, and can hide a weak instability. A mode can be low because its atoms are heavy, so these shares needn't show which atom is held most loosely.", "At 600 K its phonons are strongly damped. Heat then also shifts their frequencies, which is left out, and can change the value by a third or more. The widths and the four-phonon share may be too high, and the conductivity too low, since the crystal has stiff bonds, with phonons up to 1490 cm⁻¹, and where such bonds swing, as in a molecular ion, this method can overstate four-phonon scattering.", "In its harmonic spectrum, by frozen waves, a mode at Γ or on the zone's boundary is too soft, beside the calculation's noise, to be sure of its frequency or that it's real.", "The remaining notes are on the crystal's structure and ground state.", "The ground state's band edges weren't searched for again with spin–orbit coupling, so its gap with that may be too wide."]}, "run_times": {"this_property": ["Drawing of randomly displaced supercells: 6 s on 4 vCPUs (Intel Xeon).", "r²SCAN single point, 74 runs: from 6 s (120 atoms, 2 k-points) to 91 s (200 atoms, 4 k-points) on 16 vCPUs, summing to 33 min.", "r²SCAN DFPT permittivity and Born charges with their ground state (40 atoms, 3×3×3 k-mesh, further k-points of its own for the field's response): 6 s on one H100 GPU.", "phono3py and FourPhonon, phonon Boltzmann transport with three-phonon scattering and randomly sampled four-phonon processes, after a fit of force constants to given forces (40 atoms, 125 three-phonon q-points): 11 min on 16 vCPUs (AMD EPYC).", "Together these used 12 vCPU-hours and 6 s of an H100."]}}